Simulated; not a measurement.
{"formula": "InF2", "space_group": "C2/c", "property": "effective masses", "method": {"name": "r²SCAN without spin–orbit coupling or phonons, as the bare bands' conductivity masses, averaged over each edge's carriers at 300 K", "program": "The DFT code and BoltzTraP2 26.3.1", "known_error": "In our tests against HSE06 with spin–orbit coupling, r²SCAN's mean masses were 8% off for the electrons of 12 semiconductors and 13% off for the holes of nine, which were mostly too light."}, "notes": ["A carrier's mass is the harmonic mean over directions.", "The distance to the next band is the least at one k-point, among the states within 0.1 eV of the edge.", "Coordinates of k are in the reciprocal axes of the conventional cell.", "The remaining notes are on the crystal's structure and ground state.", "The gap of a halide in r²SCAN is typically 25 to 35% too narrow, by our tests."], "values": {"electron_mass_mₑ": 0.54, "electron_masses_by_direction_mₑ": {"at 4° from the normal to the bc plane": 0.44, "at 4° from c": 0.59, "along b": 0.62}, "electron_density_of_states_mass_mₑ": 0.54, "effective_density_of_conduction_states_at_300_K_per_cm3": 9.9e+18, "conduction_bottom_at": "zone-boundary point k = (1, 0, 0)", "distance_to_the_next_conduction_band_eV": 2.23, "hole_mass_mₑ": 1.2, "hole_masses_by_direction_mₑ": {"at 3° from c": 0.58, "along b": 1.3, "at 3° from the normal to the bc plane": 11}, "hole_density_of_states_mass_mₑ": 1.8, "effective_density_of_valence_states_at_300_K_per_cm3": 5.8e+19, "valence_top_at": "zone-boundary point k = (1, 0, 0)", "distance_to_the_next_valence_band_eV": 1.74}, "structure": {"cell": {"a": 13.382, "b": 5.287, "c": 5.829, "beta": 106.36}, "sites": [["In", "4c", 0.25, 0.25, 0], ["In", "4e", 0, 0.2457, 0.25], ["F", "8f", 0.1045, 0.405, 0.9522], ["F", "8f", 0.2037, 0.0633, 0.6682]], "relaxed_in": "r²SCAN", "starting_structure": "a calculated one from the Alexandria database"}, "ground_state": {"method": "r²SCAN", "program": "dft", "energy_above_hull_meV_per_atom": 0, "magnetic_order": "none"}, "run_times": {"this_property": ["r²SCAN single point with band energies (12 atoms, 48 k-points, bands at 80 k-points): 13 s on 4 vCPUs (AMD EPYC).", "r²SCAN single point with band energies, 4 runs (12 atoms, 48 k-points): from 10 s (bands at 206 k-points) to 14 s (bands at 259 k-points) on 16 vCPUs (AMD EPYC), summing to 48 s.", "BoltzTraP2, band interpolation and Boltzmann transport (12 atoms, 2 bands, 513 irreducible k-points): 5 s on 4 vCPUs (AMD EPYC).", "Together these used 14 vCPU-minutes."]}}